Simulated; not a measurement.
{"series": "Si2Cl6* → 2 SiCl3* on tetragonal MoSi₂(112)", "what_changes": "the layer that covers the face", "about": "These values are gathered from the members' own records, and the series may have further members that aren't given here. A pair of members is compared in the methods that have both. The methods disagree on it if two put it in opposite orders, each by more than any stated margin, and it's otherwise too close to tell if one is within that margin. Signs are counted likewise. A percentage is null where the mean size is within the margin. Agreement between methods doesn't show that they're right.", "quantities": [{"quantity": "the top above the free molecule, in eV", "methods_and_checks": ["Plane-wave PAW DFT. rev-vdW-DF2 made the structures and vibrations, from starts that learned potentials proposed, and r²SCAN+rVV10, optB88-vdW and RPBE are single points on those structures. optB88-vdW is close kin to rev-vdW-DF2, so their agreement shows little. RPBE has no dispersion, so it binds large fragments too weakly, to the slab and to each other. A star marks what is adsorbed. Energies are electronic, with no zero-point energy unless they say so. PET-MAD ran with D3 dispersion. A covered cell keeps its whole layer, and no barrier to getting through that is counted. Against 15 barriers of small molecules on Ru, Rh, Ir and NiAl, derived from measurements (three are those of functionals that match molecular beams, one of them RPBE), the mean absolute error was 0.41 eV (46% of the mean size) in rev-vdW-DF2, 0.50 (55%) in r²SCAN+rVV10, 0.35 (39%) in optB88-vdW and 0.16 (18%) in RPBE. On average rev-vdW-DF2 put the 7 from the gas 0.56 eV (77%) too low, the 5 splittings on the surface 0.29 eV (31%) too low and the 3 recombinations 0.28 eV (22%) too high. In rev-vdW-DF2, 29 differences between them of over 0.2 eV (0.87 on average) were 58% off, and 86% had the right sign. So rev-vdW-DF2 missed our pass mark (0.2 eV and 25%, with differences under 50% off and 85% right in sign). RPBE met it. Trends between faces are barely tested. No measured case had a halogen, a precursor or a large ligand, or was on Mo or a silicide. That check is of clean faces. Among spectators only two values were checked, water's binding among O on Ru and CO's barrier to burning among O on Rh (with 0.44 of a layer, against the measured 0.5), and the mean absolute error was 0.18 eV (20% of the mean size) in rev-vdW-DF2, 0.33 (37%) in r²SCAN+rVV10, 0.18 (21%) in optB88-vdW and 0.27 (30%) in RPBE. These are too few for a pass."], "members": [{"note": "On the lowest proposed path DFT couldn't converge this step's saddle, so the barrier is only an estimate, which may be too high or too low. Its own record lists doubts.", "r²SCAN+rVV10": 0.63, "optB88-vdW": 0.09, "RPBE": 2.58}, {"note": "On the lowest proposed path DFT couldn't converge this step's saddle, so the barrier is only an estimate, which may be too high or too low. Its own record lists doubts.", "rev-vdW-DF2": 0.99, "r²SCAN+rVV10": 1.44, "optB88-vdW": 0.65, "RPBE": 2.71}, {"note": "Its own record lists doubts. ", "rev-vdW-DF2": 1.37, "r²SCAN+rVV10": 1.75, "optB88-vdW": 1.04, "RPBE": 4.01}, {"note": "Its own record lists doubts.", "rev-vdW-DF2": 1.09, "r²SCAN+rVV10": 1.37, "optB88-vdW": 0.84, "RPBE": 4.19}, {"note": "Its own record lists doubts. ", "rev-vdW-DF2": 2.24, "r²SCAN+rVV10": 2.46, "optB88-vdW": 2.2, "RPBE": 5.52}, {"note": "Its own record lists doubts. ", "rev-vdW-DF2": 2.98, "r²SCAN+rVV10": 3.29, "optB88-vdW": 2.89, "RPBE": 5.9}, {"note": "On the lowest proposed path DFT couldn't converge this step's saddle, so the barrier is only an estimate, which may be too high or too low. Its own record lists doubts.", "rev-vdW-DF2": 2.29, "r²SCAN+rVV10": 2.35, "optB88-vdW": 2.07, "RPBE": 2.92}, {"note": "Its own record lists doubts. ", "rev-vdW-DF2": 0.09, "r²SCAN+rVV10": 0.26, "optB88-vdW": -0.03, "RPBE": 1.65}]}]}